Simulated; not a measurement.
{"formula": "HoIr2", "space_group": "Fd-3m", "property": "optical response and colour of a metal", "method": {"name": "r²SCAN", "program": "our DFT code", "known_error": "In our tests on 21 metals, its reflectance near 633 nm missed the measured one by 4 percentage points in the median, but by 19 to 28 in copper, TiN and AuAl₂, and in an earlier test by 38 in VN."}, "notes": ["The spectrum is that of independent particles, without local fields or spin–orbit coupling. The free electrons' damping isn't calculated, but taken as 0.1 eV. The transitions between bands are smeared by 0.1 eV, and their lifetimes, which would smooth peaks and dips, are left out.", "A reflectance is a flat surface's at normal incidence, and the colour is that of its mirror reflection in daylight. They and ε are means over polarisations. The film is free-standing and has that mean ε, and the sunlight is AM1.5G. The sphere is far smaller than the wavelength, and a value for a range is a mean over photon energy. The dip is the lowest clear local minimum from 390 to 750 nm, and its place is only rough.", "The 4f electrons of Ho are held in the core, so every transition from or to them is missing.", "The lowest plasmon is taken as the first energy at which ε₁ rises through zero with an ε₂ under 2, or under 5 if that zero is sharp. The strongest peak of energy loss can lie far higher. Over 8 eV ε₁ often grazes zero, so the plasmon can be many eV wide, and another zero could have counted. Its energy hasn't been tested against measurement.", "The remaining notes are on the crystal's structure and ground state.", "Ho is calculated as trivalent, with its 4f electrons held in the core, so their moment and levels are left out. Its PAW file is pslibrary's, regenerated with an added f projector that was set by agreement with VASP.", "The ground state's values with spin–orbit coupling are our DFT code's without it, plus the changes that VASP finds in r²SCAN, since our DFT code can't add it with our PAW files that hold 4f electrons in the core."], "structure": {"origin_choice": 2, "cell": {"a": 7.507}, "sites": [["Ho", "8a", 0.125, 0.125, 0.125], ["Ir", "16d", 0.5, 0.5, 0.5]], "relaxed_in": "r²SCAN", "starting_structure": "a measured one from the Crystallography Open Database"}, "values": {"unscreened_plasma_energy_of_free_electrons_eV": 2.65, "lowest_plasmon_eV": 12.95, "interband_onset_eV": null, "reflectance_percent": {"450 nm": 66, "550 nm": 67, "633 nm": 66, "650 nm": 66}, "permittivity_at_633_nm": {"ε1": -6.3, "ε2": 38}, "dip_in_reflectance": {"wavelength_nm": 520, "reflectance_percent": 62}, "interband_ε2": {"0.5 eV": 82, "0.75 eV": 75, "1 eV": 67, "1.25 eV": 50, "1.5 eV": 41, "2 eV": 36, "3 eV": 15, "5 eV": 6.3}, "plasmonic_quality_−ε1/ε2_at_633_nm": 0.17, "colour_CIELAB": {"L*": 85, "a*": 2, "b*": 0, "C*": 2}, "sunlight_absorbed_by_an_opaque_piece_percent": 34, "daylight_through_a_10_nm_film_percent": 13, "absorption_of_a_small_sphere_in_water_um2_per_um3": {"400 to 700 nm": 11, "700 to 1350 nm": 3.2}, "mean_interband_ε2_from_800_to_2500_nm": 62}, "ground_state": {"method": "r²SCAN", "program": "our DFT code", "energy_above_hull_meV_per_atom": 0, "magnetic_order_without_4f_moments": "none"}, "notes_on_the_results": {"notes": ["The mean ε₁ first rises through zero at 0.31 eV, but with an ε₂ of 128 that is too damped to count as a plasmon. The lowest zero that is sharp, or has little loss, is the plasmon at 12.95 eV.", "Up to 8 eV, the mean ε₂ of the transitions between bands has a local peak of 7.5 at 6.4 eV. It is already over 1 at 0.3 eV, the lowest energy that is looked at, so no onset is given. A clear window, in which it stays under 1 just above the plasmon, is looked for only where the plasmon lies under 5 eV.", "The absorption of a small sphere of it in water has no strong, clear peak between 0.5 and 5 eV, but rises to 84 μm² per μm³ by 5 eV. The sphere's plasmon needs ε₁ near −3.5 and a small ε₂.", "The remaining notes are on the crystal's structure and ground state.", "Spin–orbit coupling takes the ground state's density of states at the Fermi level from 0.52 to 0.64 per eV per atom."]}, "run_times": {"this_property": ["Our DFT code, r²SCAN single point with independent-particle optics (6 atoms, 8×8×8 k-mesh, 62 empty bands): 3.0 min on 4 vCPUs (AMD EPYC)."]}}